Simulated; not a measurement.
{"formula": "Ba2Pd4AgSb3", "space_group": "P-4m2", "property": "optical response and colour of a metal", "method": {"name": "r²SCAN", "program": "dft", "known_error": "In our tests on 21 metals, its reflectance near 633 nm missed the measured one by 4 percentage points in the median, but by 19 to 28 in copper, TiN and AuAl₂, and in an earlier test by 38 in VN."}, "notes": ["The spectrum is that of independent particles, without local fields or spin–orbit coupling. The free electrons' damping isn't calculated, but taken as 0.1 eV. The transitions between bands are smeared by 0.1 eV, and their lifetimes, which would smooth peaks and dips, are left out.", "A reflectance is a flat surface's at normal incidence, and the colour is that of its mirror reflection in daylight. They and ε are means over polarisations. The film is free-standing and has that mean ε, and the sunlight is AM1.5G. The sphere is far smaller than the wavelength, and a value for a range is a mean over photon energy.", "The lowest plasmon is taken as the first energy at which ε₁ rises through zero with an ε₂ under 2, or under 5 if that zero is sharp. The strongest peak of energy loss can lie far higher. Over 8 eV ε₁ often grazes zero, so the plasmon can be many eV wide, and another zero could have counted. Its energy hasn't been tested against measurement."], "structure": {"cell": {"a": 4.735, "c": 10.688}, "sites": [["Ba", "2g", 0, 0.5, 0.2516], ["Pd", "1a", 0, 0, 0], ["Pd", "1b", 0.5, 0.5, 0], ["Pd", "2g", 0, 0.5, 0.6256], ["Ag", "1c", 0.5, 0.5, 0.5], ["Sb", "1d", 0, 0, 0.5], ["Sb", "2g", 0, 0.5, 0.8763]], "relaxed_in": "r²SCAN", "starting_structure": "a calculated one from the Alexandria database"}, "values": {"unscreened_plasma_energy_of_free_electrons_eV": 3.89, "least_unscreened_plasma_energy_over_polarisations_eV": 2.91, "polarisation_of_plasmon_and_onset": "across c", "lowest_plasmon_eV": 11.72, "interband_onset_eV": null, "reflectance_percent": {"450 nm": 32, "550 nm": 42, "633 nm": 48, "650 nm": 47}, "permittivity_at_633_nm": {"ε1": -1.4, "ε2": 11}, "interband_ε2": {"0.5 eV": 44, "0.75 eV": 29, "1 eV": 19, "1.25 eV": 15, "1.5 eV": 12, "2 eV": 11, "3 eV": 7.8, "5 eV": 6.5}, "plasmonic_quality_−ε1/ε2_at_633_nm": 0.13, "colour_CIELAB": {"L*": 72, "a*": 3, "b*": 11, "C*": 12}, "sunlight_absorbed_by_an_opaque_piece_percent": 48, "daylight_through_a_10_nm_film_percent": 46, "width_of_hyperbolic_range_eV": 0.0, "absorption_of_a_small_sphere_in_water_um2_per_um3": {"400 to 700 nm": 25, "700 to 1350 nm": 9.8}, "mean_interband_ε2_from_800_to_2500_nm": 22}, "ground_state": {"method": "r²SCAN", "program": "dft", "energy_above_hull_meV_per_atom": 0, "magnetic_order": "none"}, "notes_on_the_results": {"notes": ["The free electrons' plasma energy is 3.89 eV (4.3 across c and 2.9 along c). The plasmon is given for light polarised across c, where the crystal conducts best. That polarisation's ε₁ first rises through zero at 1.59 eV, but with an ε₂ of 12 that is too damped to count as a plasmon. The lowest zero that is sharp, or has little loss, is the plasmon at 11.72 eV. By axis, the lowest plasmons are: none under 8 eV (a zero at 1.59 eV is too damped) across c and 2.73 eV along c.", "For light polarised across c, the ε₂ of the transitions between bands is already over 1 at 0.3 eV, the lowest energy that is looked at, so no onset is given. A clear window, in which it stays under 1 just above the plasmon, is looked for only where the plasmon lies under 5 eV.", "At 633 nm, by axis, ε is 1.1 + 11i across c and −6.4 + 11i along c. Depending on the polarisation, it reflects 42% across c and 59% along c, a contrast of 17 points.", "Between 0.5 and 5 eV, a small sphere of it in water absorbs with its most prominent peak at 2.62 eV, where its cross-section for each volume is 32 μm² per μm³ and ε is −1.4 + 4.1i for the polarisation that absorbs most. By 5 eV that cross-section has risen further, to 56. The sphere's plasmon needs ε₁ near −3.5 and a small ε₂.", "From 1.69 eV to 2.73 eV, ε₁ is negative for one polarisation and positive for another, and that is the widest of several such stretches. But to count as hyperbolic it has to be larger in size than ε₂ in both, and no such range is 0.05 eV wide. Within that stretch it comes nearest at 2.36 eV, where ε is 3.2 + 8.8i across c and −2.5 + 5.1i along c."]}, "run_times": {"this_property": ["r²SCAN single point with independent-particle optics (10 atoms, 256 k-points, 128-point k-mesh for the optics, 178 bands, k·p interpolation between the k-points): 2.9 min on 4 vCPUs (AMD EPYC)."]}}